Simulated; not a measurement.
{"formula": "Sc4Ir7Ge6", "space_group": "Im-3m", "property": "shifts of the vibrations at Γ with pressure", "method": {"name": "harmonic modes at Γ, from force constants by perturbation theory in r²SCAN, in cells with 2% less and more volume, with the shape and atoms relaxed", "program": "The DFT code, with our own scripts for the modes and their slopes", "known_error": "In our only test on a metal, Sb, the slope was nearly twice the measured one, while in 14 insulators without moments, half of 62 measured slopes, all under 10 cm⁻¹ per GPa, were met within 0.4."}, "notes": ["A Grüneisen parameter is −d ln ν/d ln V, and a slope is that times the frequency over the bulk modulus, both at zero pressure and 0 K.", "In our tests, two codes' Grüneisen parameters differed by up to 0.15 for lines above 170 cm⁻¹, and mostly by up to 0.4 for those from 90 to 150, and none under 90 was compared. For a line near 90 cm⁻¹ that pressure softens fast, they were −5.9 and −4.4.", "In our tests on 20 non-magnetic metals in r²SCAN, 1.5 times the k-points along each axis changed the highest line's Grüneisen parameter by 3% or less in 18, and by 10 and 14% in the other two.", "The k-points can move a metal's low modes far: in our tests a denser mesh raised one by half in one metal, and made a large imaginary one real in another.", "The values leave out spin–orbit coupling."], "caution": "Some of these results are doubtful; see the notes after them.", "values": {"highest_mode_slope_cm-1_per_GPa": 2.5, "highest_mode_gruneisen_parameter": 1.8, "least_gruneisen_parameter_of_modes_from_50_cm-1": 1.5, "modes": [{"frequency_cm-1": 62, "symmetry": "T1u", "allowed_in": "infrared", "gruneisen_parameter": 3.1, "slope_cm-1_per_GPa": 1.0, "kinetic_energy_and_motion": "Sc 45%, Ir 31%, Ge 24%"}, {"frequency_cm-1": 103, "symmetry": "T1g", "allowed_in": "neither Raman nor infrared", "gruneisen_parameter": 1.5, "slope_cm-1_per_GPa": 0.8, "kinetic_energy_and_motion": "Ir 96%"}, {"frequency_cm-1": 116, "symmetry": "T2u", "allowed_in": "neither Raman nor infrared", "gruneisen_parameter": 2.1, "slope_cm-1_per_GPa": 1.2, "kinetic_energy_and_motion": "Ir 100%"}, {"frequency_cm-1": 125, "symmetry": "T1u", "allowed_in": "infrared", "gruneisen_parameter": 2.6, "slope_cm-1_per_GPa": 1.7, "kinetic_energy_and_motion": "Ir 89%"}, {"frequency_cm-1": 135, "symmetry": "T2g", "allowed_in": "Raman", "gruneisen_parameter": 1.8, "slope_cm-1_per_GPa": 1.3, "kinetic_energy_and_motion": "Ir 92%"}, {"frequency_cm-1": 138, "symmetry": "A2g", "allowed_in": "neither Raman nor infrared", "gruneisen_parameter": 2.0, "slope_cm-1_per_GPa": 1.4, "kinetic_energy_and_motion": "Ir 100%"}, {"frequency_cm-1": 142, "symmetry": "A2u", "allowed_in": "neither Raman nor infrared", "gruneisen_parameter": 2.7, "slope_cm-1_per_GPa": 2.0, "kinetic_energy_and_motion": "Sc 100%"}, {"frequency_cm-1": 146, "symmetry": "T2u", "allowed_in": "neither Raman nor infrared", "gruneisen_parameter": 2.2, "slope_cm-1_per_GPa": 1.6, "kinetic_energy_and_motion": "Ge 53%, Sc 47%"}, {"frequency_cm-1": 157, "symmetry": "Eg", "allowed_in": "Raman", "gruneisen_parameter": 1.8, "slope_cm-1_per_GPa": 1.4, "kinetic_energy_and_motion": "Ir 73%, Ge 27%"}, {"frequency_cm-1": 161, "symmetry": "T1u", "allowed_in": "infrared", "gruneisen_parameter": 2.0, "slope_cm-1_per_GPa": 1.7, "kinetic_energy_and_motion": "Ir 64%, Sc 35%"}, {"frequency_cm-1": 195, "symmetry": "T1u", "allowed_in": "infrared", "gruneisen_parameter": 2.85, "slope_cm-1_per_GPa": 2.9, "kinetic_energy_and_motion": "Sc 88%"}, {"frequency_cm-1": 196, "symmetry": "T1g", "allowed_in": "neither Raman nor infrared", "gruneisen_parameter": 1.61, "slope_cm-1_per_GPa": 1.6, "kinetic_energy_and_motion": "Ge 96%; stretches Ir–Ge"}, {"frequency_cm-1": 213, "symmetry": "T2g", "allowed_in": "Raman", "gruneisen_parameter": 1.51, "slope_cm-1_per_GPa": 1.7, "kinetic_energy_and_motion": "Ge 92%; stretches Ir–Ge"}, {"frequency_cm-1": 215, "symmetry": "Eu", "allowed_in": "neither Raman nor infrared", "gruneisen_parameter": 2.27, "slope_cm-1_per_GPa": 2.5, "kinetic_energy_and_motion": "Sc 100%"}, {"frequency_cm-1": 233, "symmetry": "T1u", "allowed_in": "infrared", "gruneisen_parameter": 2.21, "slope_cm-1_per_GPa": 2.7, "kinetic_energy_and_motion": "Ge 81%, Ir 15%; stretches Ir–Ge"}, {"frequency_cm-1": 263, "symmetry": "T1u", "allowed_in": "infrared", "gruneisen_parameter": 1.64, "slope_cm-1_per_GPa": 2.2, "kinetic_energy_and_motion": "Ge 63%, Ir 21%, Sc 17%; stretches Ir–Ge"}, {"frequency_cm-1": 264, "symmetry": "Eg", "allowed_in": "Raman", "gruneisen_parameter": 1.93, "slope_cm-1_per_GPa": 2.6, "kinetic_energy_and_motion": "Ge 73%, Ir 27%; stretches Ir–Ge"}, {"frequency_cm-1": 268, "symmetry": "T2u", "allowed_in": "neither Raman nor infrared", "gruneisen_parameter": 1.69, "slope_cm-1_per_GPa": 2.4, "kinetic_energy_and_motion": "Sc 53%, Ge 47%"}, {"frequency_cm-1": 270, "symmetry": "A1g", "allowed_in": "Raman", "gruneisen_parameter": 1.8, "slope_cm-1_per_GPa": 2.5, "kinetic_energy_and_motion": "Ge 100%; stretches Ir–Ge"}], "bulk_modulus_GPa": 193}, "structure": {"cell": {"a": 8.147}, "sites": [["Sc", "8c", 0.25, 0.25, 0.25], ["Ir", "2a", 0, 0, 0], ["Ir", "12d", 0.25, 0, 0.5], ["Ge", "12e", 0.3131, 0, 0]], "relaxed_in": "r²SCAN", "starting_structure": "a calculated one from the Materials Project"}, "ground_state": {"method": "r²SCAN", "program": "dft", "energy_above_hull_meV_per_atom": 0, "magnetic_order": "none"}, "notes_on_the_results": {"notes": ["If it's really a metal, free electrons largely hide the infrared lines.", "A separate calculation of its harmonic spectrum, by frozen waves, found no imaginary mode at its own wavevectors."]}, "run_times": {"this_property": ["r²SCAN relaxation in a fixed cell, 3 runs (17 atoms, 7×7×7 k-mesh): from 9 s (1 step) to 12 s (3 steps) on 16 vCPUs (AMD EPYC), summing to 32 s.", "r²SCAN DFPT Γ-point phonons with their ground state, 3 runs (17 atoms, 7×7×7 k-mesh): 28 to 32 min each on 16 vCPUs (AMD EPYC), summing to 88 min.", "Together these used 24 vCPU-hours."]}}